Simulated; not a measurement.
{"formula": "YHf2Zr3N6", "space_group": "C2/m", "property": "orbital make-up of the electronic states", "method": {"name": "r²SCAN, with Löwdin's projections of the states", "program": "our DFT code", "known_error": "In our tests on 61 crystals, our DFT code and VASP agreed within 0.05 eV on a centre and 1 point on a share nine times in ten, but another choice of orbitals often changes a share by 10 to 60% of itself, and typically moves a centre by 0.1 eV, or by 0.3 for an early metal's d and 0.7 for a metal's p."}, "notes": ["Our DFT code projects the states on free atoms' orbitals, made orthogonal by Löwdin's method, and our own script averages over energy, so counts and shares are approximate.", "A shell's centre is the mean energy of the middle 80% of its filled states, over all its element's atoms, and its marks are the means around their 10% and 90% points. Its count includes its share of the bonds, so a formally empty shell has one too.", "What a shell has below the lowest energy that is counted, as in the 2s bands of N, O and F, is left out, so its count can be short.", "Energies are from the Fermi level, and states are counted down to −12 eV. A shell may have gaps between its marks, so its centre is a mean and needn't be a level. Weight in a distant band can pull a mark far out, and the centre too.", "Densities of states are of both spins, and are converged to about 5%, except beside narrow peaks and in dips. Those at the Fermi level are averaged over about 0.1 eV, so beside a steep edge they take in its tail.", "The rest of the states lies in shells that aren't named, such as most elements' outer s, or in no orbital, as between the atoms. Most metals' empty p shells aren't projected on, so their neighbours' counts and shares take in part of that weight.", "The d shell of Y is wide enough to take in part of the neighbours' states, so its weight in the filled states and at the Fermi level can be too high.", "These states are calculated without spin–orbit coupling, which would split Hf 5d."], "values": {"filled_shells": {"Y 4d": {"electrons_per_atom": 1.7, "centre_eV": -4.3, "lower_mark_eV": -6.6, "upper_mark_eV": -0.8}, "Hf 5d": {"electrons_per_atom": 2.3, "centre_eV": -4.77, "lower_mark_eV": -6.9, "upper_mark_eV": -0.8}, "Zr 4d": {"electrons_per_atom": 2.5, "centre_eV": -4.11, "lower_mark_eV": -6.7, "upper_mark_eV": -0.5}, "N 2p": {"electrons_per_atom": 4.1, "centre_eV": -5.22, "lower_mark_eV": -6.8, "upper_mark_eV": -3.6}}, "states_at_the_fermi_level_per_eV_per_atom": 0.3, "mean_states_per_eV_per_atom_in_ranges_from_the_fermi_level": {"−1.5 to 0 eV": 0.21, "−0.3 to 0 eV": 0.27, "0 to 0.3 eV": 0.31, "0 to 1.5 eV": 0.36}, "shares_at_the_fermi_level_percent": {"Zr 4d": 51, "Hf 5d": 20, "N 2p": 17, "Y 4d": 8, "the rest": 3}, "states_at_the_fermi_level_per_eV_per_atom_of_its_element": {"Y 4d": 0.29, "Hf 5d": 0.36, "Zr 4d": 0.61, "N 2p": 0.099}}, "structure": {"cell": {"a": 14.2, "b": 3.252, "c": 6.542, "beta": 103.26}, "sites": [["Y", "2a", 0, 0, 0], ["Hf", "4i", 0.3329, 0, 0.665], ["Zr", "2c", 0, 0, 0.5], ["Zr", "4i", 0.3339, 0, 0.1684], ["N", "4i", 0.1689, 0, 0.5769], ["N", "4i", 0.1712, 0, 0.0941], ["N", "4i", 0.4958, 0, 0.737]], "relaxed_in": "r²SCAN", "starting_structure": "a calculated one from the Alexandria database"}, "ground_state": {"method": "r²SCAN", "program": "our DFT code", "energy_above_hull_meV_per_atom": 51, "magnetic_order": "none"}, "notes_on_the_results": {"notes": ["Within 1.5 eV of the Fermi level the density of states, per eV and atom and averaged over about 0.1 eV, is highest (0.42) at the upper end of that range. Within 1.5 eV of the Fermi level it is lowest (0.14) at the lower end of that range."]}, "run_times": {"this_property": ["Our DFT code, r²SCAN single point with density of states (12 atoms, 726 k-points, 4,851-point k-mesh for the density of states): 77 s on 16 vCPUs (AMD EPYC)."]}}